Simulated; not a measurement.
{"formula": "UAuGe", "space_group": "P6_3/mmc", "property": "altermagnetism and spin splitting", "method": {"name": "r²SCAN", "program": "dft", "known_error": "Its classing of a given order agreed with a second analysis for all 137 antiferromagnets in our tests, so it is as sure as the calculated order and structure."}, "notes": ["These values belong to the calculated collinear order, which may well not be the real one, and another order would have others.", "The values leave out spin–orbit coupling.", "The remaining notes are on the crystal's structure and ground state.", "A partly filled 5f shell has several states in r²SCAN, and a calculation can end in one that is up to 0.1 eV per atom above the lowest, with another gap and another ranking of the magnetic orders. In our tests, r²SCAN's volumes for metals with moments on uranium ran from 4% too small to 7% too large.", "The moments on uranium are the spins alone, without the orbital moment, which opposes the spin and is usually as large or larger. The real moments on uranium, and their order, may be quite different, and in many such metals they vanish.", "DFT can miss strong correlation in the 5f bands of uranium, so the real states at the Fermi level may be quite different.", "r²SCAN can give a metal moments that are too large, or that the real one lacks, and can choose the wrong order."], "caution": "The crystal's structure or ground state is in some doubt; see the notes after the results.", "structure": {"cell": {"a": 4.408, "c": 15.803}, "sites": [["U", "2a", 0, 0, 0], ["U", "2b", 0, 0, 0.25], ["Au", "4f", "1/3", "2/3", 0.1407], ["Ge", "4f", "1/3", "2/3", 0.6119]], "relaxed_in": "r²SCAN", "starting_structure": "a measured one from the Crystallography Open Database"}, "values": {"is_altermagnet": false, "largest_spin_moment_within_a_sphere_μB": 2.56, "best_other_order_less_best_altermagnet_meV_per_magnetic_atom": -99}, "ground_state": {"method": "r²SCAN", "program": "dft", "energy_above_hull_meV_per_atom": 0, "magnetic_order": "antiferromagnetic"}, "notes_on_the_results": {"notes": ["In the calculated order, spins are parallel out to 3.95 Å, and opposed in 2/3 of the U1–U1 pairs at 4.41 Å and in 2/3 of the U2–U2 pairs at 4.41 Å. An element's sites are numbered as they come in the structure. The real crystal's pattern can be another.", "It isn't an altermagnet, since a translation takes one spin's atoms to the other's, which makes the two spins' bands the same at every k-point. Of the orders that were searched, the best altermagnet lies 99 meV per U higher. That compares the best order of each sort on the structure and k-points of the search's rougher runs, and so leaves out what each gains by relaxing.", "The remaining notes are on the crystal's structure and ground state.", "Learned potentials relaxed some other structures of this formula and put them higher, and DFT didn't calculate them, so one may still be lower.", "In its magnetic order, a distortion strains the crystal by up to 0.2% and shifts atoms by up to 0.02 Å, which is averaged out in the structure that is given."]}}